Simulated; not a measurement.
{"formula": "ZnO", "space_group": "P6_3mc", "property": "relaxed structure and ground state", "method": {"name": "r²SCANh", "program": "dft", "in_general": "The crystal is relaxed with density functional theory in a plane-wave PAW code, using r²SCANh, a hybrid of r²SCAN with a tenth of exact exchange, with spin. DFT starts from a learned potential's guess (PET-MAD or PET-OMat) where that lies near the starting structure, and from the starting structure too where the guess goes far. A few collinear magnetic orders are tried wherever a moment survives, and the relaxation keeps the starting symmetry unless such an order lowers it. All this is at 0 K, for perfectly ordered crystals, without zero-point energy, spin–orbit coupling, a Hubbard U or long-range dispersion forces. Here r²SCAN relaxes each crystal first and searches its magnetic orders. r²SCANh then relaxes it again on a coarser k-mesh, and its energy is corrected to the usual mesh by the change that r²SCAN shows between the two. That leaves an error of about 2 meV per atom in an insulator, and up to 20 in a metal. Where both functionals give a crystal no moments and a gap of over 0.15 eV, and r²SCAN shows that the coarser mesh displaces its structure, that is corrected in the same way."}, "values": {"volume_Å3_per_atom": 11.74, "density_g_per_cm3": 5.76, "formation_energy_eV_per_atom": -1.668, "band_gap_eV": 2.15, "least_direct_gap_eV": 2.15, "magnetic_order": "none"}, "structure": {"cell": {"a": 3.231, "c": 5.195}, "sites": [["Zn", "2b", "1/3", "2/3", 0], ["O", "2b", "1/3", "2/3", 0.3801]], "relaxed_in": "r²SCANh", "starting_structure": "a measured one from the Crystallography Open Database", "before_relaxation": {"space_group": "P6_3mc", "cell": {"a": 3.249, "c": 5.206}, "sites": [["Zn", "2b", "1/3", "2/3", 0], ["O", "2b", "1/3", "2/3", 0.379]]}}, "measured": ["Measured at 298 K: a = 3.249 Å and c = 5.206 Å (Schreyer et al., Journal of Applied Crystallography, 2014; COD 2300450). The relaxed volume is 1.3% smaller. In the measured cell, the relaxed fractional coordinates put every atom within 0.01 Å of its measured place."], "notes_on_the_results": {"notes": ["Relaxed ZnO: space group P6_3mc, 4 atoms in the primitive cell, 11.74 Å³ per atom, 5.76 g/cm³", "Neighbours: Zn has 4 O at 1.97 Å [ZnO₄ tetrahedron]. O has 4 Zn at 1.97 Å. The shortest Zn–Zn distance is 3.20 Å.", "Formation energy: −1.668 eV per atom, from hcp Zn (space group P6_3/mmc) and O₂ molecules.", "Magnetism: no moments.", "r²SCAN had relaxed the crystal to 11.81 Å³ per atom.", "Band gap (r²SCANh): 2.15 eV, direct, at Γ. On this structure r²SCAN's gap is 1.25 eV, and direct."]}, "run_times": {"this_calculation": ["r²SCAN single point, 4 runs (4 atoms): from 1 s (144 k-points) to 11 s (245 k-points, spin-polarised) on 4 vCPUs (Intel Xeon), summing to 18 s.", "r²SCAN relaxation (4 atoms, 245 k-points, 4 steps): 8 s on 4 vCPUs (Intel Xeon).", "r²SCANh relaxation (4 atoms, 144 k-points, 4 steps): 34 s on 16 vCPUs (Intel Xeon).", "r²SCAN single point with band energies, 2 runs (4 atoms, 245 k-points): 2 s (bands at 3 k-points) and 3 s (bands at 125 k-points) on 4 vCPUs (Intel Xeon).", "r²SCANh single point (4 atoms, 486 k-points): 9 s on 16 vCPUs (Intel Xeon).", "Together these used 14 vCPU-minutes."]}}